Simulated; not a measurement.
{"formula": "LiH", "space_group": "Fm-3m", "property": "point defect", "of": {"defect": "H vacancy"}, "method": {"name": "HSE06 supercell at one k-point, with the atoms held where r²SCAN left them after a search in PBEsol, and corrected for its size", "program": "VASP 6.6.1, with our DFT code for the band gap and the permittivities, and pydefect 0.10.1 for the correction", "known_error": "Seven anion vacancies' levels were 0.5 eV from measured ones on average."}, "notes": ["Charges from +1 to −1 were calculated, in a supercell of 96 atoms whose images lie 9.8 Å apart. There, at one mean-value k-point, away from Γ, VASP relaxed six defect structures with PBEsol, and then, with r²SCAN, the best at each charge that the defect held. A relaxation stops, often at its first step in the second functional, once it is predicted to gain under 4 meV more in the first or 8 meV in the second, and that gain is counted. One that runs out of steps may have up to 50 meV left. The size correction (after Kumagai and Oba) uses a static permittivity of 13.4.", "The remaining notes are on the crystal's structure and ground state.", "The gap in r²SCAN is typically 20 to 30% too narrow, by our tests."], "caution": "Some of these results are doubtful; see the notes after them.", "values": {"host_band_gap_eV": 3.97, "stable_charges": [1, 0, -1], "transition_levels": [{"charges": "+1/0", "above_valence_band_eV": 2.8, "below_conduction_band_eV": 1.17}, {"charges": "0/-1", "above_valence_band_eV": 3.92, "below_conduction_band_eV": 0.05}]}, "structure": {"cell": {"a": 4.005}, "sites": [["Li", "4a", 0, 0, 0], ["H", "4b", 0.5, 0.5, 0.5]], "relaxed_in": "r²SCAN", "starting_structure": "a measured one, of the deuterated compound, from the Crystallography Open Database"}, "ground_state": {"method": "r²SCAN", "program": "our DFT code", "energy_above_hull_meV_per_atom": 0, "magnetic_order": "none"}, "notes_on_the_results": {"notes": ["VASP then ran HSE06 on three of the defect's structures and on the perfect cell, with the atoms held. Those are the states that were stable in r²SCAN or might become so, and the hybrid hasn't tested any other charge. The valence-band top is the perfect cell's highest level, moved by r²SCAN's step from its k-point to the true top, and the gap of 4.0 eV is HSE06's by our DFT code.", "As the Fermi level rises through the gap, the defect's charge goes from +1 to 0, then −1. (+1/0) lies 2.80 eV above the valence-band top and 1.17 eV below the conduction-band bottom. (0/−1) lies 3.92 eV above the valence-band top and 0.05 eV below the conduction-band bottom.", "Counting from the valence-band top, the study from r²SCAN's energies, in the same gap, has (+1/0) at 2.82 eV.", "At a charge of +1, its 6 nearest Li (at first 2.00 Å away) move about 0.2 Å outwards. At a charge of 0, with one unpaired electron and 71% of the atoms' spin on six Li, its 6 nearest Li (at first 2.00 Å away) move about 0.05 Å outwards. At a charge of −1, its 6 nearest Li (at first 2.00 Å away) move about 0.05 Å inwards.", "The level (0/−1) lies so near the conduction-band bottom that the charge −1 may not be stable. HSE06 often makes so wide a gap too narrow, by a few tenths of an eV or, in the widest, by over 2 eV, so levels may lie further from one edge or both than is given, and one just inside the true gap may be missed.", "The remaining notes are on the crystal's structure and ground state.", "Its volume ends 5% smaller than in the measured structure from which it began, which is beyond the usual error."]}, "run_times": {"this_property": ["Our DFT code, r²SCAN single point (2 atoms, 8×8×8 k-mesh): 3 s on 4 vCPUs (Intel Xeon).", "Our DFT code, HSE06 single point with band energies (2 atoms, 7×7×7 k-mesh, bands at 1 k-point): 3 s on 16 vCPUs (Intel Xeon).", "Our DFT code, r²SCAN single point with band energies (2 atoms, 10×10×10 k-mesh, bands at 4 k-points): 3 s on 4 vCPUs (Intel Xeon).", "Our DFT code, r²SCAN DFPT Γ-point phonons, permittivity and Born charges with their ground state (2 atoms, 8×8×8 k-mesh, 12×12×12 k-mesh for the density and further k-points of its own for the field's response): 8 s on 4 vCPUs (Intel Xeon).", "pydefect, finite-size charge corrections, 7 runs: 2 to 3 s each on 4 vCPUs, summing to 17 s.", "Its runs, timed or not, include those on the perfect crystal, and the semilocal search for the defect's structures."]}}